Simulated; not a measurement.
{"formula": "K2PaUTe4", "space_group": "P2/m", "property": "magnetic ground state among collinear orders", "method": {"name": "r²SCAN+rVV10", "program": "dft", "known_error": "On compounds of Ce, Yb and the actinides in our tests, it told rightly whether a magnet has a net moment or is an antiferromagnet in 29 of 41, and gave moments to 30 of 43 that have no magnetic order. Its competing phases and elements may have used any of our builds. Put on one zero, their energies agreed within 0.13 meV per atom in nine of ten, but about one magnetic run in fifty ended in another state."}, "notes": ["The moments are spins alone, and a site's is that within a sphere whose radius is about 0.4 of its atom's shortest bond.", "A label such as Te1 counts that element's sites, in the structure's order.", "The values with spin–orbit coupling rest on a further run, with no atom moved and the spins started along c. All the others leave it out. A small change in an actinide's spin doesn't show that the coupling matters little.", "Few compounds of Pa have been made, so a missing competing phase is likelier than usual.", "A partly filled 5f shell has several states in r²SCAN, and a calculation can end in one that is up to 0.1 eV per atom above the lowest, with another gap and another ranking of the magnetic orders. In our tests, r²SCAN's volumes for metals with moments on uranium, plutonium or americium ran from 6% too small to 15% too large.", "The moments on protactinium and uranium are the spins alone, without the orbital moment, which opposes the spin and is usually as large or larger. The real moments on protactinium and uranium, and their order, may be quite different, and in many such metals they vanish.", "DFT can miss strong correlation in the 5f bands of protactinium and uranium, so the real states at the Fermi level may be quite different.", "r²SCAN+rVV10 can give a metal moments that are too large, or that the real one lacks, and can choose the wrong order."], "caution": "Some of these results are doubtful; see the notes after them.", "values": {"magnetic_order": "antiferromagnetic", "kind_of_order_is_decided_in_this_method": false, "net_moment_μB_per_formula_unit": 0.0, "site_moments_μB": {"Pa": [1.46, -1.46], "U": [2.78, -2.78], "Te1": [0.04, -0.04], "Te2": [0.04, -0.04]}, "with_spin_orbit": {"sizes_of_spin_moments_μB": {"Pa": 1.34, "U": 2.64}}, "without_it_on_the_same_k_points": {"sizes_of_spin_moments_μB": {"Pa": 1.47, "U": 2.78}}, "list_of_orders": [{"order": "the ground state's order (spins opposed in none of the Pa–Pa pairs at 4.45 Å, none of the U–U pairs at 4.45 Å, none of the Pa–U pairs at 4.49 Å and all of the Pa–Pa pairs at 8.64 Å)", "energy_meV_per_magnetic_atom": -2.4}, {"order": "spins opposed in none of the Pa–Pa pairs at 4.45 Å, none of the U–U pairs at 4.45 Å, none of the Pa–U pairs at 4.49 Å and half of the Pa–Pa pairs at 8.64 Å", "energy_meV_per_magnetic_atom": -1.4}, {"order": "parallel spins", "energy_meV_per_magnetic_atom": 0}, {"order": "Pa opposed to U (spins opposed in none of the Pa–Pa pairs at 4.45 Å, none of the U–U pairs at 4.45 Å, all of the Pa–U pairs at 4.49 Å and none of the Pa–Pa pairs at 8.64 Å)", "energy_meV_per_magnetic_atom": 91}, {"order": "spins opposed in all of the Pa–Pa pairs at 4.45 Å, none of the U–U pairs at 4.45 Å, half of the Pa–U pairs at 4.49 Å and none of the Pa–Pa pairs at 8.64 Å", "energy_meV_per_magnetic_atom": 93}]}, "structure": {"cell": {"a": 7.793, "b": 4.443, "c": 8.639, "beta": 107.03}, "sites": [["K", "1a", 0, 0, 0], ["K", "1e", 0.5, 0.5, 0], ["Pa", "1f", 0, 0.5, 0.5], ["U", "1g", 0.5, 0, 0.5], ["Te", "2m", 0.2387, 0, 0.7196], ["Te", "2n", 0.2572, 0.5, 0.2802]], "relaxed_in": "r²SCAN+rVV10", "starting_structure": "a calculated one from the Alexandria database"}, "ground_state": {"method": "r²SCAN+rVV10", "program": "dft", "energy_above_hull_meV_per_atom": 9}, "notes_on_the_results": {"notes": ["By their coarse meshes of k-points, the list's energies can be several meV off.", "The magnetic order is undecided, since the lowest states are too close to rank with confidence. One of them has a net moment of 5.0 μB per formula unit, and the values are for another. Spins are parallel out to 7.79 Å, and opposed in all of the Pa–Pa pairs at 8.64 Å and in all of the U–U pairs at 8.64 Å. The spins form alternating (001) layers, 8.3 Å apart.", "This is the lowest state found from 12 collinear starts. The list's distances and energies, per Pa or U atom, are from rougher runs with fewer k-points, on the structure relaxed from parallel spins. With the two compared states relaxed and with the full k-points, this state lies 1.5 meV per Pa or U atom below parallel spins. The list leaves out further states, from +48 up.", "Spin–orbit coupling takes the ground state's density of states at the Fermi level from 0.29 to 0.39 per eV per atom."]}}